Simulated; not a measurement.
{"formula": "Cs3Ca2I2Br5", "space_group": "I4/mmm", "property": "effective masses", "method": {"name": "r²SCAN+rVV10 without spin–orbit coupling or phonons, as the bare bands' conductivity masses, averaged over each edge's carriers at 300 K", "program": "The DFT code and BoltzTraP2 26.3.1", "known_error": "We have no test on bands as narrow as its holes', whose masses depend strongly on the functional, and whose real carriers often hop as small polarons, while in our tests the electrons' masses of 12 semiconductors were 8% off HSE06's."}, "notes": ["A carrier's mass is the harmonic mean over directions.", "The distance to the next band is the least at one k-point, among the states within 0.1 eV of the edge.", "Spin–orbit coupling on its heavy atoms can change the masses markedly.", "Coordinates of k are in the reciprocal axes of the conventional cell.", "The remaining notes are on the crystal's structure and ground state.", "The gap of a halide in r²SCAN+rVV10 is typically 25 to 35% too narrow, by our tests.", "With spin–orbit coupling a gap in r²SCAN+rVV10 is usually too narrow, so it needn't be nearer the real one than the gap without."], "caution": "Some of these results are doubtful; see the notes after them.", "values": {"electron_mass_mₑ": 0.73, "electron_masses_by_direction_mₑ": {"in the ab plane": 0.49, "along c": 28}, "electron_density_of_states_mass_mₑ": 1.2, "effective_density_of_conduction_states_at_300_K_per_cm3": 3.3e+19, "conduction_bottom_at": "Γ", "distance_to_the_next_conduction_band_eV": 0.05, "hole_mass_mₑ": 4.1, "hole_masses_by_direction_mₑ": {"in the ab plane": 3.0, "along c": 15}, "hole_density_of_states_mass_mₑ": 8.7, "effective_density_of_valence_states_at_300_K_per_cm3": 6.5e+20, "valence_top_at": "zone-boundary point k = (0.5, 0.5, 0)", "distance_to_the_next_valence_band_eV": 0.0}, "structure": {"cell": {"a": 5.656, "c": 30.134}, "sites": [["Cs", "2a", 0, 0, 0], ["Cs", "4e", 0, 0, 0.1764], ["Ca", "4e", 0, 0, 0.4053], ["I", "4e", 0, 0, 0.3027], ["Br", "2b", 0, 0, 0.5], ["Br", "8g", 0, 0.5, 0.0912]], "relaxed_in": "r²SCAN+rVV10", "starting_structure": "a calculated one from the Alexandria database"}, "ground_state": {"method": "r²SCAN+rVV10", "program": "dft", "energy_above_hull_meV_per_atom": 0, "magnetic_order": "none"}, "notes_on_the_results": {"notes": ["With spin–orbit coupling the valence top is at Γ, so the holes' masses may differ from these."]}, "run_times": {"this_property": ["r²SCAN+rVV10 single point with band energies, 2 runs (12 atoms, 25 k-points): 8 s (bands at 7 k-points) and 9 s (bands at 21 k-points) on 4 vCPUs (AMD EPYC).", "r²SCAN+rVV10 single point with band energies, 4 runs (12 atoms, 25 k-points): from 19 s (bands at 244 k-points) to 63 s (bands at 117 k-points) on 16 vCPUs, summing to 2.7 min.", "BoltzTraP2, band interpolation and Boltzmann transport (12 atoms, 11 bands, 357 irreducible k-points): 9 s on 4 vCPUs (AMD EPYC).", "Together these used 44 vCPU-minutes."]}}